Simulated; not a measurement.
{"formula": "Ti2CrRh9", "space_group": "P4/mmm", "property": "Bader charges", "method": {"name": "r²SCAN, with Bader's analysis of the density", "program": "our DFT code", "known_error": "In our tests on over 100 crystals, our DFT code's and VASP's mean charges of an element differed by 0.01 e in the median, and by about 0.3 e at most, in perchlorates, where our DFT code's match a calculation with all the electrons."}, "notes": ["Sites are numbered by element in the order of the structure's list, and are given only where an element's atoms differ by 0.05 e or more.", "A Bader charge is not an oxidation state: in a salt it's usually smaller, and in an alloy it also counts how the atoms share the space.", "Our own script averages the atoms' charges, and gives any maximum of the density on a bond between two like atoms of a non-metal or metalloid to those atoms.", "Electrons between the atoms, as in an electride, count as an atom's unless the density has a maximum there.", "The remaining notes are on the crystal's structure and ground state.", "r²SCAN puts the magnetic metals Cr, Fe and Co too low in energy beside many of their compounds, so one that has been made can seem unstable, most of all where that element is among its competing phases.", "r²SCAN can give a metal moments that are too large, or that the real one lacks, and can choose the wrong order."], "caution": "The crystal's structure or ground state is in some doubt; see the notes after the results.", "values": {"mean_charges_e": {"Ti": 1.56, "Cr": 1.03, "Rh": -0.46}, "charges_of_unlike_sites_e": {"Rh1": -0.34, "Rh2": -0.52, "Rh3": -0.52, "Rh4": -0.43}, "mean_basin_volumes_Å3": {"Ti": 8.9, "Cr": 9.6, "Rh": 15.4}}, "structure": {"cell": {"a": 3.805, "c": 11.44}, "sites": [["Ti", "2g", 0, 0, 0.3343], ["Cr", "1a", 0, 0, 0], ["Rh", "1c", 0.5, 0.5, 0], ["Rh", "2e", 0, 0.5, 0.5], ["Rh", "2h", 0.5, 0.5, 0.3318], ["Rh", "4i", 0, 0.5, 0.1634]], "relaxed_in": "r²SCAN", "starting_structure": "a calculated one from the Alexandria database"}, "ground_state": {"method": "r²SCAN", "program": "our DFT code", "energy_above_hull_meV_per_atom": 9, "magnetic_order": "antiferromagnetic"}, "notes_on_the_results": {"notes": ["The remaining notes are on the crystal's structure and ground state.", "A non-collinear magnetic order, of which none was calculated, is likely to be lower.", "In its magnetic order, a distortion shifts atoms by up to 0.01 Å, which is averaged out in the structure that is given."]}, "run_times": {"this_property": ["Our DFT code, r²SCAN single point with Bader charges (48 atoms, 256 k-points, spin-polarised): 37 min on 16 vCPUs (AMD EPYC)."]}}